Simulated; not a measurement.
{"formula": "ZnS", "space_group": "P3m1", "property": "effective masses", "method": {"name": "r²SCAN without spin–orbit coupling or phonons, as the bare bands' conductivity masses, averaged over each edge's carriers at 300 K", "program": "The DFT code and BoltzTraP2 26.3.1", "known_error": "In our tests against HSE06 with spin–orbit coupling, r²SCAN's mean masses were 8% off for the electrons of 12 semiconductors and 13% off for the holes of nine, which were mostly too light."}, "notes": ["A carrier's mass is the harmonic mean over directions.", "The distance to the next band is the least at one k-point, among the states within 0.1 eV of the edge.", "Spin–orbit coupling splits a degenerate valence top, and can make the holes' density-of-states mass lighter.", "The remaining notes are on the crystal's structure and ground state.", "The gap in r²SCAN is typically 20 to 30% too narrow, by our tests."], "structure": {"cell": {"a": 3.81, "c": 74.732}, "sites": [["Zn", "1a", 0, 0, 0], ["Zn", "1a", 0, 0, 0.0834], ["Zn", "1a", 0, 0, 0.2083], ["Zn", "1a", 0, 0, 0.2917], ["Zn", "1a", 0, 0, 0.4166], ["Zn", "1a", 0, 0, 0.5833], ["Zn", "1a", 0, 0, 0.75], ["Zn", "1a", 0, 0, 0.8334], ["Zn", "1b", "1/3", "2/3", 0.0417], ["Zn", "1b", "1/3", "2/3", 0.1667], ["Zn", "1b", "1/3", "2/3", 0.3333], ["Zn", "1b", "1/3", "2/3", 0.4583], ["Zn", "1b", "1/3", "2/3", 0.5417], ["Zn", "1b", "1/3", "2/3", 0.6666], ["Zn", "1b", "1/3", "2/3", 0.7917], ["Zn", "1b", "1/3", "2/3", 0.9167], ["Zn", "1c", "2/3", "1/3", 0.125], ["Zn", "1c", "2/3", "1/3", 0.25], ["Zn", "1c", "2/3", "1/3", 0.375], ["Zn", "1c", "2/3", "1/3", 0.5], ["Zn", "1c", "2/3", "1/3", 0.6249], ["Zn", "1c", "2/3", "1/3", 0.7083], ["Zn", "1c", "2/3", "1/3", 0.875], ["Zn", "1c", "2/3", "1/3", 0.9584], ["S", "1a", 0, 0, 0.0522], ["S", "1a", 0, 0, 0.1771], ["S", "1a", 0, 0, 0.2605], ["S", "1a", 0, 0, 0.3854], ["S", "1a", 0, 0, 0.5521], ["S", "1a", 0, 0, 0.7187], ["S", "1a", 0, 0, 0.8021], ["S", "1a", 0, 0, 0.9688], ["S", "1b", "1/3", "2/3", 0.0104], ["S", "1b", "1/3", "2/3", 0.1354], ["S", "1b", "1/3", "2/3", 0.3021], ["S", "1b", "1/3", "2/3", 0.427], ["S", "1b", "1/3", "2/3", 0.5104], ["S", "1b", "1/3", "2/3", 0.6353], ["S", "1b", "1/3", "2/3", 0.7604], ["S", "1b", "1/3", "2/3", 0.8854], ["S", "1c", "2/3", "1/3", 0.0938], ["S", "1c", "2/3", "1/3", 0.2187], ["S", "1c", "2/3", "1/3", 0.3438], ["S", "1c", "2/3", "1/3", 0.4687], ["S", "1c", "2/3", "1/3", 0.5937], ["S", "1c", "2/3", "1/3", 0.6771], ["S", "1c", "2/3", "1/3", 0.8438], ["S", "1c", "2/3", "1/3", 0.9272]], "relaxed_in": "r²SCAN", "starting_structure": "a calculated one from the Materials Project"}, "values": {"electron_mass_mₑ": 0.22, "electron_masses_by_direction_mₑ": {"in the ab plane": 0.21, "along c": 0.25}, "electron_density_of_states_mass_mₑ": 0.2, "effective_density_of_conduction_states_at_300_K_per_cm3": 2.3e+18, "conduction_bottom_at": "Γ", "distance_to_the_next_conduction_band_eV": 0.01, "hole_mass_mₑ": 1.4, "hole_masses_by_direction_mₑ": {"in the ab plane": 1.1, "along c": 2.3}, "hole_density_of_states_mass_mₑ": 1.9, "effective_density_of_valence_states_at_300_K_per_cm3": 6.5e+19, "valence_top_at": "Γ", "distance_to_the_next_valence_band_eV": 0.0}, "measured": ["Measured on ZnS (phase not stated): electron mass 0.28 m_e (300 K).", "Measured on ZnS (wurtzite, P63mc): electron mass 0.28 m_e (in the basal plane).", "Measured on ZnS (wurtzite, P63mc): electron mass 0.28 m_e (along c).", "Measured on ZnS (hexagonal (C6v)): electron mass 0.28 m_e (single crystal).", "Measured on ZnS (phase not stated): electron mass 0.28 m_e (at Γ).", "Measured on ZnS (phase not stated): hole mass 0.59 m_e.", "Measured on ZnS (α, P63mc): hole mass 0.5 m_e (in the basal plane).", "Measured on ZnS (phase not stated): hole mass 1.4 m_e (along c).", "Measured on ZnS (phase not stated): hole mass 0.58 m_e (300 K, zincblende and wurtzite not distinguished).", "Measured on ZnS (wurtzite, P63mc): hole mass 0.48 m_e (in the basal plane, A valence band).", "Measured on ZnS (wurtzite, P63mc): hole mass 1.4 m_e (along c, A valence band).", "Measured on ZnS (phase not stated): hole mass 0.57 m_e (average weighted mass).", "Measured on ZnS (wurtzite, P63mc): hole mass 0.49 m_e (in the basal plane, top valence band (Γ9)).", "Measured on ZnS (P63mc): hole mass 1.4 m_e (along c, top)."], "ground_state": {"method": "r²SCAN", "program": "dft", "energy_above_hull_meV_per_atom": 0, "magnetic_order": "none"}, "notes_on_the_results": {"notes": ["Two bands meet at the valence top, to within 5 meV."]}, "run_times": {"this_property": ["r²SCAN single point with band energies, 8 runs (48 atoms, 36 k-points): from 18 s (bands at 18 k-points) to 2.8 min (bands at 160 k-points) on 16 vCPUs, summing to 13 min.", "BoltzTraP2, band interpolation and Boltzmann transport (48 atoms, 34 bands, 87 irreducible k-points): 46 s on 4 vCPUs (AMD EPYC).", "Together these used 3.6 vCPU-hours."]}}